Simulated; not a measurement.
{"formula": "RbMgCrCl6", "space_group": "P312", "property": "refractive index and optical absorption", "method": {"name": "r²SCAN+U+rVV10 by independent particles, moved to HSE06's gap, without excitons, local fields, phonons or spin–orbit coupling", "program": "dft", "known_error": "We have no test on magnets, and in our tests on 54 other crystals with direct gaps over 1.2 eV, it missed the refractive index measured below the gap by 3% on average."}, "notes": ["In a magnet one shift for all transitions is crude, and those within an ion's own shell, which colour many such crystals, are missing.", "The onsets share the error of HSE06's gap. In our tests on 44 magnetic insulators of 3d metals, HSE06 missed the measured gap, mostly an edge of absorption, by 0.7 eV on average, and was usually too wide.", "Coordinates of k are in the reciprocal axes of the conventional cell.", "The remaining notes are on the crystal's structure and ground state.", "In our tests on five chlorides and bromides, the gap in r²SCAN with a U was up to 1.5 eV too narrow.", "r²SCAN+U+rVV10 can choose the wrong magnetic order, or give one to a crystal that really has none."], "caution": "The crystal's structure or ground state is in some doubt; see the notes after the results.", "values": {"refractive_index_at_long_wavelengths": 1.7, "electronic_permittivity": 2.88, "refractive_index_at_589_nm": 1.73, "refractive_index_at_589_nm_by_polarisation": {"across c": 1.74, "along c": 1.72}, "birefringence_at_long_wavelengths": 0.015, "birefringence_at_589_nm": 0.019, "abbe_number": 29, "onset_of_direct_absorption_at_1_per_μm_eV": 4.22, "onset_above_band_gap_eV": 0.06, "onset_of_direct_absorption_at_10_per_μm_eV": 4.34, "direct_absorption_at_589_nm_per_μm": 0, "efficiency_of_an_ideal_solar_cell_0.5_μm_thick_by_direct_absorption_percent": 0.0}, "structure": {"cell": {"a": 6.274, "c": 7.293}, "sites": [["Rb", "1a", 0, 0, 0], ["Mg", "1d", "1/3", "2/3", 0.5], ["Cr", "1f", "2/3", "1/3", 0.5], ["Cl", "6l", 0.3726, 0.0152, 0.3123]], "relaxed_in": "r²SCAN+U+rVV10 (U = 1 eV on Cr)", "starting_structure": "a calculated one from the Alexandria database"}, "ground_state": {"method": "r²SCAN+U+rVV10", "program": "dft", "energy_above_hull_meV_per_atom": 27, "magnetic_order": "ferromagnetic", "kind_of_order_is_decided_in_this_method": false}, "notes_on_the_results": {"notes": ["Every transition is moved up by 1.23 eV, which makes the least direct gap 4.18 eV, as in HSE06. That is also its band gap, to within 0.02 eV.", "The transition across r²SCAN+U+rVV10's least direct gap, at a point near k = (0.33, 0.33, 0.14), is weak: its Kane energy 2|p|²/m is 0.04 eV, as a mean over polarisations (0.00 across c and 0.11 along c). The first transition at that point whose mean Kane energy is 1 eV or more lies 2.25 eV higher.", "The polarisations' onsets lie close together: their spread, from where one reaches 1 per μm to where all do, is 0.05 eV.", "Up to 11 eV, the mean ε₂, smoothed by 0.1 eV, has 6 peaks, of which the lowest in energy and the most prominent are 0.67 at 4.4 eV, 2.0 at 5.3 eV, 3.9 at 6.6 eV and 1.3 at 8.6 eV.", "The remaining notes are on the crystal's structure and ground state.", "The magnetic order is undecided, since the lowest states are too close to rank with confidence."]}, "run_times": {"this_property": ["HSE06 single point with band energies (9 atoms, 48 k-points, bands at 6 k-points, spin-polarised): 27 s on 16 vCPUs (AMD EPYC).", "r²SCAN+U+rVV10 single point with independent-particle optics (9 atoms, 192 k-points, 89 bands, k·p interpolation between the k-points, spin-polarised): 2.1 min on 4 vCPUs (Intel Xeon).", "r²SCAN+U+rVV10 single point with independent-particle optics (9 atoms, 192 k-points, 1 k-point for the optics, 25 empty bands, spin-polarised): 34 s on 16 vCPUs (Intel Xeon).", "Together these used 25 vCPU-minutes."]}}